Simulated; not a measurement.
{"formula": "Cu2Au8Ge", "space_group": "Immm", "property": "electric field gradients and quadrupole couplings", "method": {"name": "r²SCAN", "program": "dft", "known_error": "These runs use's own PAW data, which differ from the ground state's."}, "notes": ["The gradients are for atoms at rest. Vzz is the tensor's principal value of largest size. A coupling is the size of eQVzz/h, for the isotope's tabulated quadrupole moment Q (Stone, IAEA, INDC(NDS)-0833, 2021). A site's number counts its element's sites in the structure's order.", "Spin–orbit coupling is left out, which can move the gradients at and beside Au. In our tests it moved some heavy elements' by next to nothing, and Bi's in Bi₂Se₃ by over half."], "caution": "Some of these results are doubtful; see the notes after them.", "structure": {"cell": {"a": 4.164, "b": 7.497, "c": 11.888}, "sites": [["Cu", "4i", 0, 0, 0.1929], ["Au", "4g", 0, 0.1823, 0], ["Au", "4j", 0.5, 0, 0.3562], ["Au", "8l", 0, 0.2801, 0.339], ["Ge", "2c", 0.5, 0.5, 0]], "relaxed_in": "r²SCAN", "starting_structure": "a calculated one from the Alexandria database"}, "values": {"sites": {"Cu": {"Vzz_1e21_V_per_m2": 0.27, "asymmetry": 0.66, "isotope": "63Cu", "quadrupole_coupling_size_MHz": 1.41, "highest_NQR_line_MHz": 0.757}, "Au1": {"Vzz_1e21_V_per_m2": -7.45, "asymmetry": 0.97, "isotope": "197Au", "quadrupole_coupling_size_MHz": 98.5, "highest_NQR_line_MHz": 56.5}, "Au2": {"Vzz_1e21_V_per_m2": -5.37, "asymmetry": 0.77, "Vzz_axis": "along b", "isotope": "197Au", "quadrupole_coupling_size_MHz": 71.0, "highest_NQR_line_MHz": 38.9}, "Au3": {"Vzz_1e21_V_per_m2": 6.02, "asymmetry": 0.61, "Vzz_axis": "towards a neighbouring Cu", "isotope": "197Au", "quadrupole_coupling_size_MHz": 79.6, "highest_NQR_line_MHz": 42.2}, "Ge": {"Vzz_1e21_V_per_m2": 3.46, "asymmetry": 0.11, "isotope": "73Ge", "quadrupole_coupling_size_MHz": 16.4, "highest_NQR_line_MHz": 2.73}}}, "ground_state": {"method": "r²SCAN", "program": "dft", "energy_above_hull_meV_per_atom": 83, "magnetic_order": "none"}, "notes_on_the_results": {"notes": ["By Löwdin's projections in the DFT code, Au1's d orbitals hold 9.76 electrons, and dxy + dx²−y² − (dxz + dyz)/2 − dz² is +0.01, with z along the axis of Vzz; Au2's d orbitals hold 9.71 electrons, and dxy + dx²−y² − (dxz + dyz)/2 − dz² is −0.04, with z along the axis of Vzz; Au3's d orbitals hold 9.75 electrons, and dxy + dx²−y² − (dxz + dyz)/2 − dz² is −0.03, with z along the axis of Vzz. These counts move charge from anions to cations, so they compare only between sites with like neighbours, and to about 0.03 electron. A positive imbalance makes Vzz more positive, but uneven p orbitals, which aren't counted, often outweigh it.", "The gradient at Au1, Au2 and Au3 is less sure than the known error says. Those of linear gold(I) were 11 to 38% too small, and those of square-planar gold(III) up to 1.9 mm/s off, most of all where the measured one is near zero.", "At Cu and Ge, a coarser mesh of k-points may change the gradient by up to a quarter, or by 0.04 × 10²¹ V/m² where it is small.", "Where the asymmetry is near 1, Vzz's sign and axis say little."]}, "run_times": {"this_property": ["r²SCAN single point with electric field gradients (11 atoms, 1,080 k-points): 98 s on 4 vCPUs (Intel Xeon).", "r²SCAN single point with electric field gradients on a coarser k-mesh as a check (11 atoms, 540 k-points): 48 s on 4 vCPUs (Intel Xeon).", "r²SCAN single point (11 atoms, 540 k-points): 21 s on 16 vCPUs (Intel Xeon).", "Together these used 15 vCPU-minutes."]}}